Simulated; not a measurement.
{"formula": "HgZn2In2Cl6", "space_group": "P-1", "property": "orbital make-up of the electronic states", "method": {"name": "r²SCAN+rVV10, with Löwdin's projections of the states", "program": "our DFT code", "known_error": "In our tests on 61 crystals, our DFT code and VASP agreed within 0.05 eV on a centre and 1 point on a share nine times in ten, but another choice of orbitals often changes a share by 10 to 60% of itself, and typically moves a centre by 0.1 eV, or by 0.3 for an early metal's d and 0.7 for a metal's p."}, "notes": ["Our DFT code projects the states on free atoms' orbitals, made orthogonal by Löwdin's method, and our own script averages over energy, so counts and shares are approximate.", "A shell's centre is the mean energy of the middle 80% of its filled states, over all its element's atoms, and its marks are the means around their 10% and 90% points. Its count includes its share of the bonds, so a formally empty shell has one too.", "In our tests against measurement (in arXiv:1505.05245 and arXiv:2007.11150), r²SCAN put the d states of Zn and Cd 1.6 to 3.2 eV too high.", "Energies are from the valence-band top, and states are counted down to −17 eV. A shell may have gaps between its marks, so its centre is a mean and needn't be a level. Weight in a distant band can pull a mark far out, and the centre too.", "The shares of the highest filled and the lowest empty state are means over any states that are degenerate with them. Those within 0.3 eV can differ, since a flatter band nearby can outweigh that state.", "The rest of the states lies in shells that aren't named, such as most elements' outer s, or in no orbital, as between the atoms. Most metals' empty p shells aren't projected on, so their neighbours' counts and shares take in part of that weight.", "These states are calculated without spin–orbit coupling, which would split Hg 5d and In 5p.", "The remaining notes are on the crystal's structure and ground state.", "The gap of a halide in r²SCAN+rVV10 is typically 25 to 35% too narrow, by our tests."], "caution": "The crystal's structure or ground state is in some doubt; see the notes after the results.", "structure": {"cell": {"a": 6.805, "b": 6.085, "c": 7.13, "alpha": 86.01, "beta": 85.59, "gamma": 94.65}, "sites": [["Hg", "1a", 0, 0, 0], ["Zn", "2i", 0.4318, 0.5973, 0.1996], ["In", "2i", -0.1765, 0.1213, 0.3913], ["Cl", "2i", 0.2735, 0.5153, 0.9259], ["Cl", "2i", 0.4439, 0.9591, 0.2454], ["Cl", "2i", 0.2526, 0.4218, 0.4481]], "relaxed_in": "r²SCAN+rVV10", "starting_structure": "a calculated one from the Alexandria database"}, "values": {"filled_shells": {"Hg 5d": {"electrons_per_atom": 10.0, "centre_eV": -5.59, "lower_mark_eV": -6.0, "upper_mark_eV": -5.3}, "Zn 3d": {"electrons_per_atom": 10.0, "centre_eV": -7.14, "lower_mark_eV": -7.3, "upper_mark_eV": -5.7}, "In 5s": {"electrons_per_atom": 1.8, "centre_eV": -3.06, "lower_mark_eV": -6.0, "upper_mark_eV": -0.3}, "In 5p": {"electrons_per_atom": 1.0, "centre_eV": null, "lower_mark_eV": null, "upper_mark_eV": -1.4}, "Cl 3p": {"electrons_per_atom": 5.6, "centre_eV": -3.69, "lower_mark_eV": -6.0, "upper_mark_eV": -2.4}}, "shares_within_0.3_eV_of_the_valence_band_top_percent": {"In 5s": 50, "Cl 3p": 24, "In 5p": 5, "the rest": 20}, "shares_within_0.3_eV_of_the_conduction_band_bottom_percent": {"In 5p": 72, "Cl 3p": 8, "In 5s": 3, "the rest": 16}, "shares_of_the_highest_filled_state_percent": {"In 5s": 50, "Cl 3p": 27, "In 5p": 5, "the rest": 17}, "shares_of_the_lowest_empty_state_percent": {"In 5p": 75, "Cl 3p": 9, "In 5s": 6, "the rest": 11}}, "ground_state": {"method": "r²SCAN+rVV10", "program": "our DFT code", "energy_above_hull_meV_per_atom": 40, "magnetic_order": "none"}, "notes_on_the_results": {"notes": ["Part of In 5p lies far down, among the s bands, which pull its lower mark down to −15.9 eV, and can pull its centre too, which comes out at −4.96 eV, so neither is given as a value.", "The remaining notes are on the crystal's structure and ground state.", "The crystal's relaxation moved far from the starting structure."]}, "run_times": {"this_property": ["Our DFT code, r²SCAN+rVV10 single point with density of states (11 atoms, 4×4×4 k-mesh, 576-point k-mesh for the density of states): 63 s on 16 vCPUs (Intel Xeon)."]}}